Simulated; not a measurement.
{"material": "amorphous SiO₂/largely crystalline HfO₂ with an oxide layer of 75% Lu and 25% Al", "family": "dipole layers between amorphous silica and largely crystalline hafnia", "design": {"dopant": "Al", "codopant": "Lu", "share": 75}, "added_cations_1e14_per_cm2": {"Al": 1.81, "Lu": 5.44}, "method": "Learned potentials made this structure. NEP89 quenched the two films, and PET-MAD relaxed them, and then, with every mass set to 25 u, melted the middle of the stack at 5000 K, held it at 3200 K for 4.5 ps, cooled it to 1400 K in 9 ps and then to 100 K, and relaxed it. r²SCAN at 500 eV (PAW, Γ point, dipole correction) then relaxed it for up to 12 steps, towards 0.12 eV/Å. Atoms tagged 0 stayed where the potentials put them, and those tagged 2 moved as one body. The undoped stacks' and crystalline oxides' values were calculated beforehand in the DFT code, with the same PAW files. A threshold shift is the vacuum step of a blank, which is the same stack with a layer of HfO₂, less this stack's.", "check_against_measurements": "This method missed its check: for six elements, differences between mean shifts were 0.32 V off, where 0.25 was allowed and predicting no change gives 0.44. That supports a large change's direction, and not its size. The other quantities are unchecked. Measured with Al alone, in other stacks: +40 mV for each 10¹⁴/cm² (Suarez-Segovia et al., IEEE Electron Device Letters), and +0.12 V for 0.56 nm of its oxide (Zheng et al., IEEE Transactions on Electron Devices, 2022). No measured shift was compared for Lu.", "limits": "There is no silicon channel, gate metal or fixed charge, and the layer was put at the interface by hand. The potentials have no explicit long-range electrostatics. PET-MAD's energies favour large dipoles more than r²SCAN's do, so it probably exaggerates differences between layers. The slab's free faces can set its gap. The melt's height is fixed by an assumed volume for each oxide, which the added thickness mostly repeats.", "note": "This is one small glass. Its step scatters from glass to glass by 0.6 to 1.2 V, depending on the layer, so only the mean of many is a prediction. A state's shares are as the DFT code divides it among the atoms, and another division would give other shares.", "zero_of_the_shifts": "The blank only adds HfO₂ to HfO₂, which should shift nothing, yet its vacuum step lies 0.26 ± 0.05 V from that of the stack with no layer, for an unknown cause. So the zero of these shifts is unsure by about that much, and those from the blank were mostly more negative than the measured ones. This layer's mean shift is negative from the blank and positive from the stack with no layer, so the calculation doesn't show which way it moves a threshold.", "threshold_shift_of_all_cells_V": {"mean": -0.116, "standard_error": 0.075, "cells": 128, "mean_from_the_stack_with_no_layer": 0.149}, "r2SCAN": {"vacuum_step_hafnia_less_silica_eV": -0.482, "slab_gap_eV": 3.99, "highest_filled_state_shares": {"Si": 0.0, "O": 0.93, "Hf": 0.03, "Lu": 0.04, "Al": 0.0}, "lowest_empty_state_shares": {"Si": 0.24, "O": 0.66, "Hf": 0.01, "Lu": 0.07, "Al": 0.02}, "threshold_shift_V": -1.45, "largest_force_left_eV_per_angstrom": 0.213, "dopants": {"Al": {"effective_coordination_number": 4.24, "oxygen_bond_angstrom": 1.795, "share_of_its_oxygens_on_Si": 0.33, "share_of_its_oxygens_on_Hf": 0.67}, "Lu": {"effective_coordination_number": 4.86, "oxygen_bond_angstrom": 2.165, "share_of_its_oxygens_on_Si": 0.38, "share_of_its_oxygens_on_Hf": 0.67}}, "Si_O_Si_bridges": 42, "oxygens_on_one_Si": 12, "O_O_bonds": 0}, "structure_from_the_learned_potentials": {"cell_angstrom": [10.5, 10.5, 29.0], "elements": "Si O O O O Si Si O O O Si O Si O O Si Si O Si Si O O O O O O O Si O O Si O O O O O O O Si O Si Si O O Si O Si O O O O Si O O O O Si O O O Si O O Si O O Si O O Si Si Si O Hf Hf O O O O O O O O Hf O Hf O O O O O Hf O Hf O Hf O O O O O Hf Hf O O Hf Hf O O O O O Hf Hf O O O O Hf Hf O O O O Hf Hf O O O O Hf Hf O O Hf Hf O Hf Hf O O O Hf O O Lu Al O Lu O Lu O O O O O Lu O O O Lu O Lu Al", "tags": "00000101101101110010101010110010110000110110010101101101111000011010010022122212111111222121212112212111221211122211112212211211122222211221221111111111111111111111", "positions_angstrom": [[2.89, 8.423, 5.816], [7.888, 6.806, 6.165], [8.286, 2.009, 7.143], [9.665, 8.575, 5.668], [4.387, 8.602, 5.241], [8.246, 2.579, 14.442], [6.776, 9.222, 8.698], [4.331, 3.097, 9.951], [1.027, 2.425, 10.715], [8.072, 8.752, 7.834], [2.882, 5.426, 16.364], [0.343, 4.77, 10.006], [1.938, 3.24, 6.884], [7.414, 0.004, 9.481], [8.473, 3.871, 15.386], [9.408, 5.448, 9.892], [1.843, 8.073, 8.358], [3.144, 2.26, 6.404], [8.998, 7.531, 11.892], [1.388, 6.0, 6.358], [6.62, 2.357, 10.631], [4.971, 0.527, 5.651], [2.106, 8.783, 12.487], [1.742, 9.541, 5.459], [8.308, 4.498, 10.682], [8.966, 5.626, 8.353], [9.644, 6.892, 10.536], [7.181, 3.677, 11.469], [0.643, 9.047, 7.816], [0.4, 2.81, 6.579], [0.186, 1.13, 10.235], [2.182, 4.626, 6.121], [3.963, 9.859, 10.994], [7.645, 3.056, 12.894], [7.006, 9.18, 5.406], [5.868, 2.868, 6.096], [1.496, 6.551, 7.89], [10.315, 5.756, 6.061], [2.356, 9.338, 11.038], [6.049, 8.419, 9.901], [8.16, 8.385, 6.24], [8.021, 10.396, 10.988], [8.805, 9.106, 11.488], [10.125, 0.452, 6.189], [8.85, 5.644, 6.729], [1.229, 10.43, 10.558], [0.329, 9.528, 6.279], [2.212, 8.171, 9.9], [4.987, 1.571, 8.155], [9.224, 1.017, 11.026], [4.297, 2.725, 12.654], [9.874, 1.693, 7.16], [7.578, 6.85, 11.961], [6.484, 10.225, 11.852], [2.157, 7.042, 5.381], [1.803, 4.195, 16.6], [5.342, 9.006, 11.259], [2.722, 4.421, 11.106], [5.706, 4.664, 11.556], [5.635, 9.435, 7.571], [4.702, 1.822, 6.562], [6.578, 3.609, 8.457], [3.113, 8.473, 7.433], [4.176, 3.722, 11.432], [1.9, 6.38, 15.434], [1.97, 3.516, 8.468], [1.593, 3.787, 10.039], [10.328, 1.296, 8.645], [8.047, 4.34, 6.265], [5.66, 2.554, 9.269], [7.188, 3.207, 6.987], [5.518, 9.542, 5.958], [3.381, 2.188, 21.931], [10.38, 0.717, 23.324], [1.557, 7.568, 18.56], [6.876, 2.187, 21.936], [5.126, 4.675, 23.701], [5.131, 7.116, 23.752], [5.102, 8.874, 19.988], [5.132, 9.924, 23.697], [1.699, 1.379, 16.337], [5.078, 3.562, 20.169], [10.031, 1.0, 17.777], [3.526, 10.284, 19.543], [10.388, 8.747, 18.118], [10.35, 4.918, 19.645], [10.377, 4.715, 21.744], [10.375, 7.439, 21.939], [10.386, 9.966, 21.74], [8.675, 8.844, 20.056], [1.633, 9.921, 23.695], [6.726, 4.869, 19.607], [3.378, 4.716, 21.746], [3.334, 4.838, 19.664], [10.378, 2.19, 21.938], [8.46, 2.233, 18.476], [1.616, 8.884, 20.101], [3.379, 7.436, 21.941], [8.626, 4.675, 23.7], [8.536, 6.531, 16.299], [6.883, 7.434, 21.933], [1.599, 2.504, 17.96], [6.415, 6.054, 15.84], [6.7, 6.086, 17.97], [1.633, 1.863, 23.748], [3.381, 0.717, 23.322], [10.287, 0.327, 15.82], [8.625, 7.119, 23.759], [5.728, 7.869, 16.073], [6.989, 8.74, 18.109], [3.162, 8.87, 17.951], [3.385, 9.961, 21.741], [6.879, 5.969, 23.328], [8.627, 3.305, 22.226], [1.488, 3.571, 19.967], [5.257, 0.926, 19.946], [4.161, 0.822, 17.809], [4.449, 5.25, 16.048], [6.878, 0.719, 23.327], [8.628, 8.555, 22.224], [7.105, 0.793, 17.89], [1.626, 4.671, 23.7], [8.633, 9.928, 23.692], [0.037, 6.224, 17.982], [8.612, 7.414, 18.15], [1.628, 8.552, 22.224], [8.581, 6.06, 19.655], [4.789, 0.012, 14.881], [3.5, 3.246, 18.341], [5.126, 1.868, 23.754], [5.128, 3.307, 22.226], [5.132, 8.553, 22.225], [1.622, 7.114, 23.754], [6.879, 9.965, 21.743], [10.374, 5.967, 23.329], [6.934, 10.136, 19.629], [1.709, 0.834, 19.291], [1.629, 3.305, 22.224], [3.376, 5.967, 23.331], [8.609, 3.573, 20.07], [8.627, 1.868, 23.753], [6.88, 4.712, 21.745], [10.371, 10.203, 19.568], [9.634, 1.717, 14.508], [1.228, 9.495, 15.335], [1.204, 7.863, 14.043], [5.052, 2.284, 18.737], [1.606, 6.127, 19.982], [5.538, 1.192, 13.384], [6.25, 5.666, 13.991], [10.136, 5.015, 16.197], [4.97, 6.024, 19.779], [8.7, 9.726, 15.768], [5.048, 7.759, 12.205], [10.13, 3.595, 17.957], [8.662, 0.891, 19.946], [6.704, 10.015, 16.174], [6.621, 3.252, 18.294], [3.032, 6.179, 17.885], [7.028, 1.55, 14.831], [5.062, 7.543, 18.242], [9.925, 7.358, 13.181], [3.138, 10.344, 16.18], [6.053, 6.356, 12.471]]}, "structure_after_r2SCAN": {"cell_angstrom": [10.5, 10.5, 29.0], "elements": "Si O O O O Si Si O O O Si O Si O O Si Si O Si Si O O O O O O O Si O O Si O O O O O O O Si O Si Si O O Si O Si O O O O Si O O O O Si O O O Si O O Si O O Si O O Si Si Si O Hf Hf O O O O O O O O Hf O Hf O O O O O Hf O Hf O Hf O O O O O Hf Hf O O Hf Hf O O O O O Hf Hf O O O O Hf Hf O O O O Hf Hf O O O O Hf Hf O O Hf Hf O Hf Hf O O O Hf O O Lu Al O Lu O Lu O O O O O Lu O O O Lu O Lu Al", "tags": "00000101101101110010101010110010110000110110010101101101111000011010010022122212111111222121212112212111221211122211112212211211122222211221221111111111111111111111", "positions_angstrom": [[2.89, 8.423, 5.816], [7.888, 6.806, 6.165], [8.286, 2.009, 7.143], [9.665, 8.575, 5.668], [4.387, 8.602, 5.241], [7.535, 2.614, 14.46], [6.776, 9.222, 8.698], [4.266, 3.24, 9.826], [0.944, 2.467, 10.711], [8.072, 8.752, 7.834], [1.827, 5.829, 16.358], [0.207, 4.771, 9.985], [1.938, 3.24, 6.884], [7.363, 0.032, 9.466], [7.724, 3.791, 15.547], [9.269, 5.435, 9.915], [1.843, 8.073, 8.358], [3.144, 2.26, 6.404], [8.701, 7.49, 11.915], [1.388, 6.0, 6.358], [6.464, 2.399, 10.66], [4.971, 0.527, 5.651], [1.996, 8.91, 12.5], [1.742, 9.541, 5.459], [8.15, 4.487, 10.647], [8.966, 5.626, 8.353], [9.423, 6.872, 10.592], [6.985, 3.756, 11.472], [0.643, 9.047, 7.816], [0.4, 2.81, 6.579], [0.114, 1.158, 10.243], [2.182, 4.626, 6.121], [3.88, 9.985, 11.014], [7.421, 3.294, 12.931], [7.006, 9.18, 5.406], [5.868, 2.868, 6.096], [1.496, 6.551, 7.89], [10.315, 5.756, 6.061], [2.276, 9.392, 11.035], [5.992, 8.434, 9.877], [8.16, 8.385, 6.24], [7.899, 10.432, 11.002], [8.553, 9.064, 11.487], [10.125, 0.452, 6.189], [8.85, 5.644, 6.729], [1.163, 10.465, 10.533], [0.329, 9.528, 6.279], [2.209, 8.211, 9.905], [4.987, 1.571, 8.155], [9.159, 0.993, 11.039], [3.956, 2.824, 12.484], [9.874, 1.693, 7.16], [7.332, 6.715, 12.053], [6.336, 10.287, 11.796], [2.157, 7.042, 5.381], [0.67, 4.669, 16.538], [5.263, 9.078, 11.196], [2.598, 4.568, 10.965], [5.519, 4.738, 11.512], [5.635, 9.435, 7.571], [4.702, 1.822, 6.562], [6.578, 3.609, 8.457], [3.113, 8.473, 7.433], [4.022, 3.854, 11.3], [1.029, 6.819, 15.372], [1.97, 3.516, 8.468], [1.479, 3.829, 9.995], [10.328, 1.296, 8.645], [8.047, 4.34, 6.265], [5.6, 2.605, 9.252], [7.188, 3.207, 6.987], [5.518, 9.542, 5.958], [2.218, 2.855, 21.848], [9.218, 1.385, 23.241], [0.468, 8.179, 18.455], [5.714, 2.855, 21.853], [3.963, 5.342, 23.618], [3.969, 7.784, 23.669], [3.958, 9.51, 19.944], [3.97, 10.592, 23.614], [0.585, 1.744, 16.432], [3.938, 4.193, 20.077], [8.936, 1.592, 17.797], [2.419, 10.91, 19.497], [9.398, 9.469, 17.964], [9.184, 5.607, 19.544], [9.215, 5.383, 21.661], [9.212, 8.106, 21.856], [9.223, 10.634, 21.657], [7.58, 9.534, 19.938], [0.47, 10.589, 23.612], [5.605, 5.483, 19.512], [2.215, 5.384, 21.662], [2.193, 5.419, 19.597], [9.216, 2.858, 21.855], [7.332, 2.866, 18.361], [0.454, 9.483, 20.02], [2.216, 8.104, 21.858], [7.464, 5.342, 23.616], [7.344, 6.842, 16.172], [5.72, 8.102, 21.85], [0.415, 3.042, 17.943], [5.156, 6.511, 15.813], [5.482, 6.616, 17.841], [0.47, 2.531, 23.664], [2.219, 1.385, 23.239], [9.321, 0.408, 16.106], [7.462, 7.787, 23.676], [4.537, 8.35, 15.972], [5.802, 9.28, 18.082], [2.078, 9.452, 17.904], [2.222, 10.629, 21.658], [5.716, 6.636, 23.245], [7.464, 3.972, 22.143], [0.336, 4.218, 19.9], [4.137, 1.566, 19.893], [3.126, 1.39, 17.739], [3.359, 5.54, 15.984], [5.715, 1.387, 23.244], [7.466, 9.222, 22.141], [6.064, 1.336, 17.754], [0.464, 5.339, 23.617], [7.47, 10.595, 23.609], [-1.053, 6.892, 17.772], [7.526, 8.068, 17.775], [0.465, 9.22, 22.14], [7.454, 6.751, 19.395], [3.831, 0.381, 14.81], [2.335, 3.788, 18.303], [3.964, 2.536, 23.671], [3.965, 3.974, 22.143], [3.969, 9.22, 22.142], [0.46, 7.781, 23.67], [5.716, 10.632, 21.66], [9.211, 6.635, 23.246], [5.817, 10.765, 19.546], [0.612, 1.456, 19.32], [0.467, 3.973, 22.141], [2.213, 6.634, 23.248], [7.437, 4.257, 19.968], [7.464, 2.535, 23.67], [5.717, 5.38, 21.662], [9.22, 10.84, 19.549], [8.76, 1.567, 14.6], [0.346, 9.812, 15.379], [0.713, 8.289, 14.002], [3.907, 2.895, 18.672], [0.451, 6.759, 19.863], [4.767, 1.078, 13.151], [5.451, 5.807, 14.03], [9.03, 5.456, 16.087], [3.835, 6.642, 19.756], [7.644, 9.759, 16.106], [4.889, 7.87, 12.142], [9.016, 4.219, 17.938], [7.484, 1.579, 19.887], [5.648, 10.444, 16.157], [5.476, 3.822, 18.212], [1.964, 6.688, 17.81], [6.2, 1.666, 14.581], [3.926, 8.128, 18.242], [9.556, 7.388, 13.244], [2.168, 10.885, 16.139], [5.741, 6.391, 12.498]]}, "run_times": ["melt and quench of 2 cells with the learned potential PET-MAD, 64 runs (164 atoms): 2,341 to 5,345 s each on 4 vCPUs (AMD EPYC, Intel Xeon).", "r²SCAN relaxation, 128 runs (164 atoms): 129 to 1,800 s each on 16 vCPUs (AMD EPYC, Intel Xeon).", "HSE06 single point, 4 runs (164 atoms): 453 to 1,175 s each on 16 vCPUs (AMD EPYC, Intel Xeon)."]}